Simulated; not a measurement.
{"what": "The passage of one Rh atom through graphene with a 21.8° tilt boundary of pentagons and heptagons.", "series": ["Metals through graphene with a 21.8° tilt boundary of pentagons and heptagons (the metal changes)", "Rh through openings in graphene (the opening changes)"], "method": "Plane-wave PAW DFT in our DFT code, with a smooth cutoff about 450 eV, Gaussian smearing of 0.05 eV, a dipole correction and a search for lower electronic states at each minimum and top. Structures, and every value that names no other method, are from r²SCAN+rVV10 on a shifted 2×2 k-mesh, at its own lattice constant. The values of HSE06+rVV10, rev-vdW-DF2, RPBE are single points at those structures, and not their own minima or saddles. HSE06's rVV10 has our DFT code's own fitted damping. RPBE has no dispersion. Each value under energies includes the change that r²SCAN+rVV10 gave on a shifted 4×4 k-mesh. The periodic cell is neutral, with one guest, and the sheet free-standing, with no substrate, metal film or field. Energies are static, with no zero-point or thermal terms, and with collinear spin and no spin–orbit coupling.", "search": "The learned potential PET-MAD-S 1.6 proposed the structures: it dropped the atom on up to ten spots of each face (or of one, where they're alike) and put it at 16 random places in the sheet, all within 2.3 Å of the defect's middle, and relaxed 11 ways through, of which 3 had their minima relaxed in DFT. The minima and tops given here were then relaxed in r²SCAN+rVV10, with every atom free and the cell fixed, the tops by a climbing elastic band. The atom was also dropped into the widest channel in r²SCAN+rVV10 itself. The path is the lowest over all those hops, which may be joined through copies by symmetry. Hops that looked far lower than the highest weren't climbed. No path was tried on which the atom stays behind in place of one of the sheet's, so a lower route may exist. The landings and the path were chosen on the coarser k-mesh. In choosing the deepest minimum, one more within 0.15 eV of the lowest was also compared on the finer one.", "lab_check": "The barriers are unchecked, as we found no measured one for a metal's passage through a known opening. Against related measurements, mostly on supported sheets or bulk crystals, r²SCAN+rVV10 missed two of our marks. Taking a top under the free atom's energy plus 0.3 eV as passable, it gave 4 of 5 reported outcomes (3 of them inferred with DFT's help), but not the only one that was blocked, Au at bilayer silica. For K on graphene it gave a binding 46% (0.46 eV) stronger, and a height just over 7% lower, than those on graphite, against marks of 25% and 7%. It met our marks on 6 bond lengths in graphene's holes (1.2% off on average; 4 are EXAFS fits of N-doped carbon powders) and on adatoms' sites and magnetism (5 of 6 right, but not Co's site).", "known_errors": "The search can miss a lower path or minimum. A second one, with other random starts and twice the effort, moved 5 of 58 random cases' barriers by over 0.1 eV: one down by 0.4 eV (53%), and four up by 8 to 14%. Another learned potential led DFT to a barrier over 0.1 eV lower in 2 of 27 (by 4 to 5%), and to such a deeper minimum in 1 of 28 (by 7% of its binding). Cells about twice as large moved 10 barriers by 0.05 eV on average (1.5% of their mean, but 45% of the smallest), and their binding energies by up to 7%, though the cases that depend most on the k-mesh weren't among them. In 4 cases VASP, on the same structures, differed by up to 0.02 eV in the barrier (at most 8%) and up to 0.13 eV in the binding energy (29% of that one).", "definitions": "A minimum counts if the guest has pulled none of the sheet's atoms from its place and lies within 3.1 Å of the defect's axis, or else only where no other was found. A landing is the lowest such one that an atom dropped from that side relaxed into, which can lie within the sheet, or at which the proposed paths stopped at over 0.5 Å from the middle on that side, if the way from there has the same top. A barrier is the path's top over that landing, so it leaves out the energy to get away again afterwards. The binding energy is the free atom's and the empty sheet's, less that of the deepest minimum that counts, which needn't lie on the path. A height is over the sheet's middle plane, as that lies about the atom. The solid metal is fcc Rh.", "empty_sheet": {"cell": "C96", "unstrained_lattice_constant_A": 2.455, "faces_are_alike": true, "widest_straight_channel_radius_to_the_nuclei_A": 1.54, "buckling_A": 0.11, "cell_moment_muB": {"r²SCAN+rVV10": 0.0, "HSE06+rVV10": 0.0, "rev-vdW-DF2": 0.0, "RPBE": 0.0}, "work_function_of_the_upper_face_eV": 4.41, "about": "The cell holds two opposed boundaries, 9.7 Å apart, and its sides were relaxed before the guest came."}, "free_atom_moment_muB": {"r²SCAN+rVV10": 3.0, "HSE06+rVV10": 3.0, "rev-vdW-DF2": 3.0, "RPBE": 3.0}, "energies": {"barrier_from_above_eV": {"r²SCAN+rVV10": 5.42, "HSE06+rVV10": 6.08, "rev-vdW-DF2": 5.01, "RPBE": 4.89}, "binding_energy_eV": {"r²SCAN+rVV10": 1.88, "HSE06+rVV10": 1.65, "rev-vdW-DF2": 2.33, "RPBE": 1.54}, "top_over_the_free_atom_eV": {"r²SCAN+rVV10": 3.54, "HSE06+rVV10": 4.43, "rev-vdW-DF2": 2.68, "RPBE": 3.35}, "deepest_minimum_over_the_solid_metal_eV": {"r²SCAN+rVV10": 3.91}, "top_over_the_solid_metal_eV": {"r²SCAN+rVV10": 9.33}, "deepest_minimum_over_an_adatom_on_the_perfect_sheet_eV": {"r²SCAN+rVV10": -0.49, "HSE06+rVV10": -0.38, "rev-vdW-DF2": -0.56, "RPBE": -0.64}, "top_over_an_adatom_on_the_perfect_sheet_eV": {"r²SCAN+rVV10": 4.93, "HSE06+rVV10": 5.7, "rev-vdW-DF2": 4.45, "RPBE": 4.25}}, "agreement": {"barrier_from_above": "The 4 functionals span 1.19 eV (22% of r²SCAN+rVV10's value), and agree on the sign.", "binding_energy": "The 4 functionals span 0.79 eV (42% of r²SCAN+rVV10's value), and agree on the sign.", "top_over_the_free_atom": "The 4 functionals span 1.75 eV (49% of r²SCAN+rVV10's value), and agree on the sign."}, "rates": {"about": "log₁₀ of the passages a second of an atom at the upper landing, by Arrhenius's law with an assumed, and not calculated, attempt frequency of 10¹³ per second. It leaves out getting away on the far side, and the atom's leaving by easier ways.", "at_100_C": {"r²SCAN+rVV10": -60.2, "HSE06+rVV10": -69.1, "rev-vdW-DF2": -54.7, "RPBE": -53.0, "spread_in_decades": 16.1}, "at_400_C": {"r²SCAN+rVV10": -27.6, "HSE06+rVV10": -32.5, "rev-vdW-DF2": -24.5, "RPBE": -23.6, "spread_in_decades": 8.9}}, "landing_from_above": {"height_A": 1.81, "nearest_neighbours_A": {"C": [2.1, 2.11, 2.26]}, "guest_hirshfeld_moment_muB": 0.71, "guest_bader_charge_e": 0.33, "largest_move_of_a_sheet_atom_A": 0.36, "cell_moment_muB": {"r²SCAN+rVV10": 1.0, "HSE06+rVV10": 1.0, "rev-vdW-DF2": 0.92, "RPBE": 0.98}, "work_function_of_the_upper_face_eV": 4.18}, "top_of_the_path": {"height_A": 0.01, "nearest_neighbours_A": {"C": [1.83, 1.88, 1.96, 1.99, 2.23, 2.26, 2.34]}, "guest_hirshfeld_moment_muB": 0.34, "guest_bader_charge_e": 0.6, "sheet_bonds_opened": ["C–C from 1.44 to 2.44 Å", "C–C from 1.49 to 2.67 Å"], "largest_move_of_a_sheet_atom_A": 1.63, "cell_moment_muB": {"r²SCAN+rVV10": 1.0, "HSE06+rVV10": 1.0, "rev-vdW-DF2": 0.0, "RPBE": 0.53}, "work_function_of_the_upper_face_eV": 4.57, "energy_of_bending_the_sheet_alone_eV": 10.14}, "path": {"about": "From above to below, in r²SCAN+rVV10, without the finer mesh. Energies count from the landing from above, and the images' include the smearing's entropy.", "steps": [{"minimum_eV": 0.0, "height_A": 1.81, "nearest_neighbours_A": {"C": [2.1, 2.11, 2.26]}}, {"hop": "climbed", "top_eV": 5.41, "images_height_A": [1.81, 1.88, 1.58, 0.01, -1.46, -1.63, -1.78, -1.82, -1.81], "images_eV": [0.0, 1.08, 2.1, 5.41, 1.77, 0.42, 0.14, 0.1, 0.0], "images_cell_moment_muB": [1.0, 1.0, 1.0, 1.0, 1.0, 1.0, 1.0, 1.0, 1.0]}, {"minimum_eV": 0.0, "height_A": -1.81, "nearest_neighbours_A": {"C": [2.1, 2.11, 2.26]}}], "crosses_this_far_from_the_axis_A": 0.1, "higher_paths_tops_eV": [5.76, 5.95]}, "structures": {"about": "Cartesian positions in Å, from r²SCAN+rVV10, of the guest and of 24 of the sheet's atoms about its way.", "cell": [[13.051, 0.0, 0.0], [0.0, 19.346, 0.0], [0.0, 0.0, 14.0]], "empty": ["C -3.27 2.38 0.04", "C -2.78 1.10 0.05", "C -1.43 0.72 0.05", "C 0.95 1.38 0.04", "C -0.44 1.71 0.04", "C 1.84 2.52 0.03", "C -0.92 3.08 0.02", "C 3.74 -1.10 0.05", "C 3.26 2.38 0.04", "C 3.26 -2.38 0.04", "C -2.31 -3.41 0.02", "C 2.89 0.00 0.06", "C 1.50 0.00 0.05", "C 3.74 1.10 0.05", "C 1.84 -2.52 0.03", "C -0.44 -1.71 0.04", "C 0.95 -1.38 0.04", "C -0.92 -3.08 0.02", "C 0.00 -4.16 0.01", "C 1.38 -3.87 0.01", "C -1.43 -0.72 0.05", "C -3.64 0.00 0.06", "C -2.78 -1.10 0.05", "C -3.27 -2.38 0.04"], "landing_from_above": ["Rh 0.11 -0.88 2.03", "C -3.27 2.38 0.12", "C -2.78 1.11 0.25", "C -1.43 0.74 0.22", "C 0.95 1.40 0.15", "C -0.45 1.73 0.11", "C 1.84 2.53 0.12", "C -0.92 3.09 0.02", "C 3.74 -1.10 0.35", "C 3.26 2.38 0.21", "C 3.26 -2.38 0.21", "C -2.32 -3.42 0.13", "C 2.89 0.00 0.39", "C 1.49 0.01 0.29", "C 3.74 1.11 0.36", "C 1.86 -2.54 0.13", "C -0.45 -1.73 0.18", "C 0.96 -1.39 0.18", "C -0.93 -3.11 0.10", "C 0.00 -4.17 -0.01", "C 1.39 -3.87 0.01", "C -1.42 -0.71 0.37", "C -3.63 0.00 0.35", "C -2.79 -1.11 0.41", "C -3.27 -2.37 0.27"], "top_of_the_path": ["Rh 0.00 -0.12 1.10", "C -3.23 2.42 0.50", "C -2.75 1.18 0.96", "C -1.40 1.13 1.24", "C 1.09 1.83 1.07", "C -0.40 2.10 1.00", "C 1.95 2.80 0.56", "C -0.88 3.30 0.43", "C 3.69 -1.07 0.94", "C 3.35 2.51 0.51", "C 3.19 -2.40 0.79", "C -2.43 -3.60 0.48", "C 2.98 0.17 1.15", "C 1.68 0.55 1.37", "C 3.84 1.23 0.80", "C 1.78 -2.77 0.95", "C -0.63 -2.36 1.38", "C 0.73 -1.95 1.36", "C -1.05 -3.50 0.76", "C -0.05 -4.41 0.38", "C 1.34 -4.08 0.52", "C -1.50 -1.29 1.58", "C -3.55 -0.02 0.92", "C -2.81 -1.26 1.15", "C -3.33 -2.49 0.67"]}, "run_times": ["relaxation with r²SCAN+rVV10 in our DFT code (2 atoms): 4 s on 8 vCPUs (AMD EPYC).", "starting structures, relaxed by the learned potential PET-MAD-S 1.6 (96 atoms): 95 s on 4 vCPUs (AMD EPYC).", "relaxation with r²SCAN+rVV10 in our DFT code (96 atoms): 37 s on 16 vCPUs (AMD EPYC).", "r²SCAN+rVV10 relaxations in our DFT code, with searches for lower electronic states, 10 runs (96 to 97 atoms): 43 to 626 s each on 16 vCPUs (AMD EPYC).", "a search for resting places and paths, by the learned potential PET-MAD-S 1.6 (97 atoms): 1,734 s on 8 vCPUs (AMD EPYC).", "r²SCAN+rVV10 climbing elastic band in our DFT code, with a search for lower electronic states at its top, 3 runs (97 atoms): 2,243 to 2,958 s each on 16 vCPUs (AMD EPYC).", "single points in our DFT code, with searches for lower electronic states, by r²SCAN+rVV10, rev-vdW-DF2, RPBE, 5 runs (1 to 97 atoms): 60 to 558 s each on 16 vCPUs (AMD EPYC).", "HSE06+rVV10 single point in our DFT code, started from r²SCAN+rVV10's, with searches for lower electronic states, 4 runs (1 to 97 atoms): 14 to 29 s each on one H200.", "single points in our DFT code, with searches for lower electronic states, by r²SCAN+rVV10 (96 atoms): 252 s on 16 vCPUs (AMD EPYC).", "r²SCAN+rVV10 relaxation of the solid metal in our DFT code (1 atoms): 10 s on 8 vCPUs (AMD EPYC)."]}